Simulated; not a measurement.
{"formula": "RbScP2S6", "space_group": "Fdd2", "property": "spin–orbit splittings at the band edges", "method": {"name": "r²SCAN with spin–orbit coupling", "program": "dft", "known_error": "In our tests on 11 semiconductors with no atom heavier than tellurium, r²SCAN's split-off energies were typically 5% under the measured ones (in Carrier and Wei, arXiv:cond-mat/0403409), while its gaps are usually too narrow, and its spin splittings have had only one test against measurement (Sakano et al., arXiv:1205.3005)."}, "notes": ["The bands, and so the gap, were made self-consistent with spin–orbit coupling, with no atom moved.", "Coordinates of k are in the reciprocal axes of the conventional cell.", "The remaining notes are on the crystal's structure and ground state.", "The gap in r²SCAN+rVV10 is typically 20 to 30% too narrow, by our tests."], "structure": {"cell": {"a": 9.714, "b": 10.701, "c": 22.138}, "sites": [["Rb", "8a", 0, 0, 0], ["Sc", "8a", 0, 0, 0.3544], ["P", "16b", 0.0953, 0.4368, 0.6905], ["S", "16b", 0.0256, 0.2412, 0.3737], ["S", "16b", 0.0379, 0.2578, 0.6746], ["S", "16b", 0.068, 0.2085, 0.5234]], "relaxed_in": "r²SCAN+rVV10", "starting_structure": "a guess, made by putting other elements into another crystal's structure, and relaxing or resizing it with learned potentials"}, "values": {"r²SCAN_gap_without_the_coupling_eV": 2.89, "r²SCAN_gap_with_the_coupling_eV": 2.88, "valence_top_at": "near k = (0.39, 0.41, 0.01)", "conduction_bottom_at": "near k = (0.59, 0.3, 0.05)", "valence_spin_splitting_meV": 5, "conduction_spin_splitting_meV": 3}, "ground_state": {"method": "r²SCAN+rVV10", "program": "dft", "energy_above_hull_meV_per_atom": 11, "magnetic_order": "none"}, "notes_on_the_results": {"notes": ["Without the coupling, neither edge is a threefold level that lies clear of the other bands, so no split-off energy is given.", "Spins at the valence edge: the band's two branches lie 5.3 meV apart. The edge lies 0.167 Å⁻¹ from the zone-boundary point k = (0.5, 0.5, 0.5), where time reversal makes them meet, and 23 meV higher than the band there. That is more than the splitting, so the edge has been moved by something else, and no linear coefficient describes it.", "Spins at the conduction edge: the band's two branches lie 3.2 meV apart. The edge lies 0.183 Å⁻¹ from the zone-boundary point k = (0.5, 0.5, 0.5), where time reversal makes them meet, and 12 meV lower than the band there. That is more than the splitting, so the edge has been moved by something else, and no linear coefficient describes it."]}, "run_times": {"this_property": ["r²SCAN single point, 2 runs (20 atoms): 23 s (25 k-points) and 25 s (75 k-points) on 4 vCPUs (Intel Xeon).", "r²SCAN single point with band energies, 3 runs (20 atoms, 25 k-points): from 13 s (bands at 29 k-points) to 16 s (bands at 38 k-points) on 16 vCPUs (AMD EPYC), summing to 44 s.", "r²SCAN+SOC single point with band energies (20 atoms, 25 k-points, with a search for the band edges over many further k-points): 97 s on 16 vCPUs (AMD EPYC).", "Together these used 41 vCPU-minutes."]}}